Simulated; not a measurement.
{"formula": "Y8P3NSe4", "space_group": "R-3m", "property": "orbital make-up of the electronic states", "method": {"name": "r²SCAN, with Löwdin's projections of the states", "program": "our DFT code", "known_error": "In our tests on 61 crystals, our DFT code and VASP agreed within 0.05 eV on a centre and 1 point on a share nine times in ten, but another choice of orbitals often changes a share by 10 to 60% of itself, and typically moves a centre by 0.1 eV, or by 0.3 for an early metal's d and 0.7 for a metal's p."}, "notes": ["Our DFT code projects the states on free atoms' orbitals, made orthogonal by Löwdin's method, and our own script averages over energy, so counts and shares are approximate.", "A shell's centre is the mean energy of the middle 80% of its filled states, over all its element's atoms, and its marks are the means around their 10% and 90% points. Its count includes its share of the bonds, so a formally empty shell has one too.", "What a shell has below the lowest energy that is counted, as in the 2s bands of N, O and F, is left out, so its count can be short.", "Energies are from the Fermi level, and states are counted down to −12 eV. A shell may have gaps between its marks, so its centre is a mean and needn't be a level. Weight in a distant band can pull a mark far out, and the centre too.", "Densities of states are of both spins, and are converged to about 5%, except beside narrow peaks and in dips. Those at the Fermi level are averaged over about 0.1 eV, so beside a steep edge they take in its tail.", "The rest of the states lies in shells that aren't named, such as most elements' outer s, or in no orbital, as between the atoms. Most metals' empty p shells aren't projected on, so their neighbours' counts and shares take in part of that weight.", "The d shell of Y is wide enough to take in part of the neighbours' states, so its weight in the filled states and at the Fermi level can be too high.", "These states are calculated without spin–orbit coupling, which would split Se 4p."], "structure": {"cell": {"a": 7.895, "c": 19.884}, "sites": [["Y", "6c", 0, 0, 0.243], ["Y", "18h", 0.157, 0.843, 0.5721], ["P", "9d", 0.5, 0, 0.5], ["N", "3b", 0, 0, 0.5], ["Se", "3a", 0, 0, 0], ["Se", "9e", 0.5, 0, 0]], "relaxed_in": "r²SCAN", "starting_structure": "a calculated one from the Alexandria database"}, "values": {"filled_shells": {"Y 4d": {"electrons_per_atom": 1.9, "centre_eV": -3.42, "lower_mark_eV": -7.1, "upper_mark_eV": -0.4}, "P 3p": {"electrons_per_atom": 3.9, "centre_eV": -3.41, "lower_mark_eV": -4.7, "upper_mark_eV": -2.7}, "N 2p": {"electrons_per_atom": 4.2, "centre_eV": -3.63, "lower_mark_eV": -4.3, "upper_mark_eV": -3.1}, "Se 4p": {"electrons_per_atom": 4.7, "centre_eV": -4.55, "lower_mark_eV": -5.7, "upper_mark_eV": -3.0}}, "states_at_the_fermi_level_per_eV_per_atom": 0.31, "mean_states_per_eV_per_atom_in_ranges_from_the_fermi_level": {"−1.5 to 0 eV": 0.17, "−0.3 to 0 eV": 0.32, "0 to 0.3 eV": 0.3, "0 to 1.5 eV": 0.43}, "shares_at_the_fermi_level_percent": {"Y 4d": 84, "Se 4p": 6, "P 3p": 4, "N 2p": 1, "the rest": 5}, "states_at_the_fermi_level_per_eV_per_atom_of_its_element": {"Y 4d": 0.52, "P 3p": 0.062, "N 2p": 0.049, "Se 4p": 0.071}}, "ground_state": {"method": "r²SCAN", "program": "our DFT code", "energy_above_hull_meV_per_atom": 58, "magnetic_order": "none"}, "notes_on_the_results": {"notes": ["Within 1.5 eV of the Fermi level the density of states, per eV and atom and averaged over about 0.1 eV, is highest (0.63) at the upper end of that range. Unaveraged, it is under 0.002, as in a gap or a very light band, from about −1.92 to −1.47 eV."]}, "run_times": {"this_property": ["Our DFT code, r²SCAN single point with density of states (16 atoms, 6×6×6 k-mesh, 10×10×10 k-mesh for the density of states): 31 s on 16 vCPUs (AMD EPYC)."]}}